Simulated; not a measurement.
{"formula": "TiMnAl2", "space_group": "P4/mmm", "property": "optical response and colour of a metal", "method": {"name": "r²SCAN", "program": "dft", "known_error": "In our tests on 21 metals, its reflectance near 633 nm missed the measured one by 4 percentage points in the median, but by 19 to 28 in copper, TiN and AuAl₂, and in an earlier test by 38 in VN."}, "notes": ["The spectrum is that of independent particles, without local fields or spin–orbit coupling. The free electrons' damping isn't calculated, but taken as 0.1 eV. The transitions between bands are smeared by 0.1 eV, and their lifetimes, which would smooth peaks and dips, are left out.", "A reflectance is a flat surface's at normal incidence, and the colour is that of its mirror reflection in daylight. They and ε are means over polarisations. The film is free-standing and has that mean ε, and the sunlight is AM1.5G. The sphere is far smaller than the wavelength, and a value for a range is a mean over photon energy.", "These are the figures of the magnetic order that is given, and can change much with that order. The plasma energy and colour can be far off if the moments are false.", "The lowest plasmon is taken as the first energy at which ε₁ rises through zero with an ε₂ under 2, or under 5 if that zero is sharp. The strongest peak of energy loss can lie far higher. Over 8 eV ε₁ often grazes zero, so the plasmon can be many eV wide, and another zero could have counted. Its energy hasn't been tested against measurement.", "The remaining notes are on the crystal's structure and ground state.", "r²SCAN can give a metal moments that are too large, or that the real one lacks, and can choose the wrong order."], "values": {"unscreened_plasma_energy_of_free_electrons_eV": 4.87, "least_unscreened_plasma_energy_over_polarisations_eV": 4.71, "polarisation_of_plasmon_and_onset": "none, as they are those of the mean ε", "lowest_plasmon_eV": 16.68, "interband_onset_eV": null, "reflectance_percent": {"450 nm": 46, "550 nm": 50, "633 nm": 51, "650 nm": 52}, "permittivity_at_633_nm": {"ε1": -0.96, "ε2": 16}, "interband_ε2": {"0.5 eV": 43, "0.75 eV": 42, "1 eV": 31, "1.25 eV": 23, "1.5 eV": 19, "2 eV": 15, "3 eV": 12, "5 eV": 8.4}, "plasmonic_quality_−ε1/ε2_at_633_nm": 0.06, "colour_CIELAB": {"L*": 76, "a*": 0, "b*": 4, "C*": 4}, "sunlight_absorbed_by_an_opaque_piece_percent": 43, "daylight_through_a_10_nm_film_percent": 30, "width_of_hyperbolic_range_eV": 0.0, "absorption_of_a_small_sphere_in_water_um2_per_um3": {"400 to 700 nm": 18, "700 to 1350 nm": 6.4}, "mean_interband_ε2_from_800_to_2500_nm": 31}, "structure": {"cell": {"a": 3.928, "c": 3.939}, "sites": [["Ti", "1a", 0, 0, 0], ["Mn", "1c", 0.5, 0.5, 0], ["Al", "2e", 0, 0.5, 0.5]], "relaxed_in": "r²SCAN", "starting_structure": "a calculated one from the Alexandria database"}, "ground_state": {"method": "r²SCAN", "program": "dft", "energy_above_hull_meV_per_atom": 8, "magnetic_order": "ferromagnetic"}, "notes_on_the_results": {"notes": ["The free electrons' plasma energy is 4.87 eV (4.9 across c and 4.7 along c). The mean ε₁ first rises through zero at 2.43 eV, but with an ε₂ of 13 that is too damped to count as a plasmon. The lowest zero that is sharp, or has little loss, is the plasmon at 16.68 eV.", "Up to 8 eV, the mean ε₂ of the transitions between bands has a local peak of 11 at 6.3 eV. It is already over 1 at 0.3 eV, the lowest energy that is looked at, so no onset is given. A clear window, in which it stays under 1 just above the plasmon, is looked for only where the plasmon lies under 5 eV.", "At 633 nm, by axis, ε is −2.8 + 16i across c and 2.7 + 14i along c. Depending on the polarisation, it reflects 54% across c and 45% along c, a contrast of 9 points.", "The absorption of a small sphere of it in water has no strong, clear peak between 0.5 and 5 eV, but rises to 47 μm² per μm³ by 5 eV. The sphere's plasmon needs ε₁ near −3.5 and a small ε₂.", "From 3.56 eV to 5.44 eV, ε₁ is negative for one polarisation and positive for another, and that is the widest of several such stretches. But to count as hyperbolic it has to be larger in size than ε₂ in both, and no such range is 0.05 eV wide. Within that stretch it comes nearest at 4.24 eV, where ε is 1.8 + 9.6i across c and −2.0 + 9.3i along c."]}, "run_times": {"this_property": ["r²SCAN single point with independent-particle optics (4 atoms, 3,528 k-points, 1,764-point k-mesh for the optics, 50 bands, k·p interpolation between the k-points, spin-polarised): 2.7 min on 4 vCPUs (Intel Xeon)."]}}